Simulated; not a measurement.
{"material": "amorphous SiO₂/largely crystalline HfO₂ with an oxide layer of 75% Te and 25% La", "family": "dipole layers between amorphous silica and largely crystalline hafnia", "design": {"dopant": "Te", "codopant": "La", "share": 25}, "added_cations_1e14_per_cm2": {"La": 1.81, "Te": 5.44}, "method": "Learned potentials made this structure. NEP89 quenched the two films, and PET-MAD relaxed them, and then, with every mass set to 25 u, melted the middle of the stack at 5000 K, held it at 3200 K for 4.5 ps, cooled it to 1400 K in 9 ps and then to 100 K, and relaxed it. r²SCAN at 500 eV (PAW, Γ point, dipole correction) then relaxed it for up to 12 steps, towards 0.12 eV/Å. Atoms tagged 0 stayed where the potentials put them, and those tagged 2 moved as one body. The undoped stacks' and crystalline oxides' values were calculated beforehand in the DFT code, with the same PAW files. A threshold shift is the vacuum step of a blank, which is the same stack with a layer of HfO₂, less this stack's.", "check_against_measurements": "This method missed its check: for six elements, differences between mean shifts were 0.32 V off, where 0.25 was allowed and predicting no change gives 0.44. That supports a large change's direction, and not its size. The other quantities are unchecked. No measured shift was compared for Te.", "limits": "There is no silicon channel, gate metal or fixed charge, and the layer was put at the interface by hand. The potentials have no explicit long-range electrostatics. PET-MAD's energies favour large dipoles more than r²SCAN's do, so it probably exaggerates differences between layers. The slab's free faces can set its gap. The melt's height is fixed by an assumed volume for each oxide, which the added thickness mostly repeats.", "note": "This is one small glass. Its step scatters from glass to glass by 0.6 to 1.2 V, depending on the layer, so only the mean of many is a prediction. A state's shares are as the DFT code divides it among the atoms, and another division would give other shares.", "zero_of_the_shifts": "The blank only adds HfO₂ to HfO₂, which should shift nothing, yet its vacuum step lies 0.26 ± 0.05 V from that of the stack with no layer, for an unknown cause. So the zero of these shifts is unsure by about that much, and those from the blank were mostly more negative than the measured ones.", "threshold_shift_of_all_cells_V": {"mean": -0.716, "standard_error": 0.081, "cells": 128, "mean_from_the_stack_with_no_layer": -0.451}, "r2SCAN": {"vacuum_step_hafnia_less_silica_eV": 0.283, "slab_gap_eV": 3.162, "highest_filled_state_shares": {"Si": 0.0, "O": 0.82, "Hf": 0.04, "Te": 0.11, "La": 0.03}, "lowest_empty_state_shares": {"Si": 0.02, "O": 0.42, "Hf": 0.02, "Te": 0.5, "La": 0.04}, "threshold_shift_V": -2.304, "largest_force_left_eV_per_angstrom": 0.075, "dopants": {"La": {"effective_coordination_number": 6.09, "oxygen_bond_angstrom": 2.427, "share_of_its_oxygens_on_Si": 0.0, "share_of_its_oxygens_on_Hf": 0.73}, "Te": {"effective_coordination_number": 3.39, "oxygen_bond_angstrom": 1.942, "share_of_its_oxygens_on_Si": 0.25, "share_of_its_oxygens_on_Hf": 0.5}}, "Si_O_Si_bridges": 42, "oxygens_on_one_Si": 11, "O_O_bonds": 0}, "structure_from_the_learned_potentials": {"cell_angstrom": [10.5, 10.5, 30.0], "elements": "Si O O Si O O Si O O O O O O O O O O O Si Si O Si O O O O Si Si O O Si O O Si Si O Si O Si Si O O O O Si Si O O O O O O O Si Si O O O Si Si Si O O Si O O O Si O O O Si O Hf Hf O Hf O O O Hf O O Hf O O O O O O Hf Hf Hf O O O O Hf O Hf Hf O O Hf Hf O O Hf O Hf Hf O Hf O Hf O Hf O O O O O Hf O O Hf O O O Hf O O O O O O O O O O O Hf O Hf Te O Te Te O O La O O O O La O O O O Te O O O Te O Te", "tags": "11011001011100100110111101100100010001010000011110010010001101101000101011122212211221222112121122221112122112222112111122112212112121122122111211111111111111111111111", "positions_angstrom": [[3.89, 9.728, 11.587], [3.634, 6.669, 9.892], [6.627, 9.704, 5.502], [9.21, 0.681, 10.798], [0.192, 8.077, 13.543], [6.718, 4.893, 7.696], [4.509, 2.993, 8.409], [5.886, 2.906, 9.242], [7.6, 8.615, 7.794], [1.046, 9.367, 10.699], [4.062, 8.139, 11.991], [6.608, 9.292, 10.434], [5.556, 5.339, 5.359], [1.045, 4.351, 6.02], [3.868, 9.791, 9.967], [8.348, 3.036, 8.359], [1.243, 9.675, 5.633], [7.411, 4.61, 10.323], [10.205, 5.905, 11.162], [0.204, 8.68, 6.41], [2.733, 10.304, 12.534], [6.67, 10.37, 11.687], [8.556, 9.093, 15.181], [10.445, 7.11, 10.048], [4.457, 6.346, 7.478], [10.066, 1.797, 10.062], [4.288, 6.642, 11.384], [7.862, 9.688, 6.579], [9.864, 2.401, 6.322], [10.274, 4.511, 10.333], [4.021, 10.445, 8.519], [7.293, 3.114, 5.911], [2.915, 6.08, 5.386], [0.563, 3.131, 9.95], [3.371, 5.82, 8.541], [4.822, 3.277, 6.83], [7.117, 3.914, 8.94], [9.109, 9.558, 9.869], [1.555, 5.878, 6.275], [7.381, 6.095, 10.922], [3.652, 4.265, 8.959], [3.831, 10.454, 5.398], [1.917, 5.953, 7.856], [3.85, 1.557, 8.608], [6.113, 4.17, 6.357], [7.217, 9.929, 14.731], [7.707, 7.111, 9.707], [1.524, 6.52, 15.157], [5.135, 0.236, 11.956], [1.891, 1.73, 6.251], [5.171, 9.845, 7.537], [9.799, 0.329, 12.213], [8.015, 0.734, 7.068], [0.844, 2.901, 6.756], [0.451, 6.488, 13.939], [9.223, 9.119, 5.901], [2.683, 10.059, 7.683], [0.941, 3.118, 8.369], [0.152, 8.657, 9.617], [7.67, 8.667, 9.404], [2.395, 0.167, 6.196], [3.544, 5.438, 12.201], [5.202, 3.537, 13.444], [8.362, 2.306, 6.888], [7.239, 9.815, 13.083], [4.749, 7.971, 5.48], [0.517, 7.113, 6.018], [4.431, 6.442, 5.864], [8.714, 6.158, 11.832], [0.293, 8.938, 8.017], [1.828, 3.018, 10.93], [5.069, 9.499, 5.938], [5.908, 9.158, 15.327], [6.082, 2.194, 20.457], [9.138, 0.339, 19.182], [3.762, 9.155, 22.822], [4.88, 7.407, 23.11], [6.244, 0.404, 24.583], [4.138, 7.559, 16.93], [3.761, 5.66, 22.822], [4.877, 0.406, 23.108], [0.044, 5.598, 18.868], [10.39, 4.005, 20.969], [7.543, 9.149, 24.211], [3.762, 2.158, 22.82], [10.458, 7.354, 20.886], [9.012, 5.653, 22.822], [6.289, 2.15, 22.624], [8.687, 0.4, 24.633], [8.024, 8.904, 19.385], [9.378, 7.457, 19.103], [2.294, 9.154, 24.215], [1.428, 9.136, 20.46], [3.438, 3.907, 24.634], [5.283, 9.031, 18.921], [5.083, 3.927, 21.073], [8.687, 3.898, 24.632], [4.877, 3.908, 23.108], [8.692, 7.401, 24.639], [7.54, 2.149, 24.209], [3.99, 7.388, 19.135], [9.742, 7.338, 17.115], [2.552, 5.871, 18.74], [2.292, 2.156, 24.21], [0.17, 5.571, 16.553], [0.996, 3.906, 24.584], [9.014, 9.149, 22.822], [0.834, 9.762, 12.773], [4.22, 2.569, 15.928], [10.131, 7.401, 23.114], [10.127, 3.901, 23.109], [1.043, 9.144, 22.631], [7.542, 5.65, 24.211], [10.286, 0.398, 20.968], [6.378, 9.337, 20.498], [3.444, 7.408, 24.641], [1.139, 2.07, 20.474], [9.262, 4.128, 17.163], [4.974, 2.281, 18.894], [2.317, 0.484, 20.461], [6.29, 9.147, 22.627], [6.25, 7.401, 24.584], [1.356, 5.716, 20.482], [3.299, 10.257, 16.104], [6.246, 3.904, 24.582], [2.292, 5.656, 24.214], [5.076, 0.371, 20.991], [1.039, 2.15, 22.626], [7.476, 3.656, 20.198], [9.168, 4.035, 19.235], [6.29, 5.651, 22.626], [2.412, 3.184, 13.64], [1.04, 5.65, 22.628], [2.296, 3.798, 20.096], [6.94, 3.636, 15.823], [3.438, 0.407, 24.633], [9.011, 2.148, 22.818], [0.726, 5.888, 12.415], [1.0, 7.4, 24.59], [0.996, 0.406, 24.584], [7.499, 0.663, 20.307], [6.289, 5.47, 20.441], [5.398, 7.405, 20.927], [10.128, 0.4, 23.109], [10.275, 9.298, 15.998], [7.849, 1.868, 17.936], [5.167, 4.026, 15.258], [4.02, 8.628, 15.453], [5.198, 5.754, 18.884], [9.676, 0.247, 17.052], [1.996, 1.971, 15.641], [7.225, 0.948, 15.247], [0.587, 0.12, 14.655], [7.638, 1.007, 11.01], [2.573, 7.339, 20.799], [3.847, 0.355, 18.511], [0.002, 9.243, 19.028], [5.907, 6.396, 11.498], [8.084, 5.993, 19.614], [2.6, 8.894, 18.849], [3.073, 3.948, 18.263], [9.809, 5.612, 14.708], [1.7, 4.192, 16.784], [10.129, 2.182, 19.147], [8.358, 2.338, 16.214], [2.211, 2.105, 18.147], [3.459, 3.454, 12.152]]}, "structure_after_r2SCAN": {"cell_angstrom": [10.5, 10.5, 30.0], "elements": "Si O O Si O O Si O O O O O O O O O O O Si Si O Si O O O O Si Si O O Si O O Si Si O Si O Si Si O O O O Si Si O O O O O O O Si Si O O O Si Si Si O O Si O O O Si O O O Si O Hf Hf O Hf O O O Hf O O Hf O O O O O O Hf Hf Hf O O O O Hf O Hf Hf O O Hf Hf O O Hf O Hf Hf O Hf O Hf O Hf O O O O O Hf O O Hf O O O Hf O O O O O O O O O O O Hf O Hf Te O Te Te O O La O O O O La O O O O Te O O O Te O Te", "tags": "11011001011100100110111101100100010001010000011110010010001101101000101011122212211221222112121122221112122112222112111122112212112121122122111211111111111111111111111", "positions_angstrom": [[3.971, 9.736, 11.573], [3.668, 6.667, 9.882], [6.627, 9.704, 5.502], [9.249, 0.673, 10.799], [0.457, 8.041, 13.4], [6.718, 4.893, 7.696], [4.509, 2.993, 8.409], [5.889, 2.903, 9.229], [7.6, 8.615, 7.794], [1.115, 9.404, 10.612], [4.087, 8.143, 11.967], [6.624, 9.278, 10.37], [5.556, 5.339, 5.359], [1.045, 4.351, 6.02], [3.94, 9.793, 9.958], [8.348, 3.036, 8.359], [1.243, 9.675, 5.633], [7.403, 4.61, 10.322], [10.26, 5.882, 11.095], [0.204, 8.68, 6.41], [2.818, 10.388, 12.45], [6.755, 10.304, 11.654], [8.878, 9.013, 15.003], [10.486, 7.104, 10.0], [4.457, 6.346, 7.478], [10.088, 1.779, 10.036], [4.342, 6.65, 11.371], [7.862, 9.688, 6.579], [9.864, 2.401, 6.322], [10.265, 4.492, 10.266], [4.021, 10.445, 8.519], [7.293, 3.114, 5.911], [2.915, 6.08, 5.386], [0.586, 3.111, 9.956], [3.371, 5.82, 8.541], [4.822, 3.277, 6.83], [7.117, 3.914, 8.94], [9.136, 9.525, 9.865], [1.555, 5.878, 6.275], [7.435, 6.095, 10.922], [3.652, 4.265, 8.959], [3.831, 10.454, 5.398], [1.917, 5.953, 7.856], [3.85, 1.557, 8.608], [6.113, 4.17, 6.357], [7.54, 9.849, 14.587], [7.767, 7.085, 9.686], [1.846, 6.451, 14.932], [5.241, 0.18, 11.99], [1.891, 1.73, 6.251], [5.171, 9.845, 7.537], [9.849, 0.312, 12.198], [8.015, 0.734, 7.068], [0.844, 2.901, 6.756], [0.709, 6.45, 13.778], [9.223, 9.119, 5.901], [2.683, 10.059, 7.683], [0.941, 3.118, 8.369], [0.18, 8.656, 9.608], [7.71, 8.64, 9.395], [2.395, 0.167, 6.196], [3.641, 5.431, 12.185], [5.341, 3.498, 13.261], [8.362, 2.306, 6.888], [7.403, 9.625, 12.95], [4.749, 7.971, 5.48], [0.517, 7.113, 6.018], [4.431, 6.442, 5.864], [8.788, 6.144, 11.802], [0.293, 8.938, 8.017], [1.84, 3.012, 10.934], [5.069, 9.499, 5.938], [6.23, 9.184, 15.295], [6.493, 2.206, 20.167], [9.531, 0.335, 18.936], [4.225, 9.165, 22.524], [5.343, 7.417, 22.813], [6.708, 0.414, 24.286], [4.493, 7.478, 16.659], [4.224, 5.67, 22.525], [5.34, 0.416, 22.811], [0.468, 5.625, 18.567], [10.839, 4.016, 20.663], [8.006, 9.159, 23.914], [4.225, 2.168, 22.523], [10.902, 7.356, 20.605], [9.476, 5.663, 22.525], [6.752, 2.16, 22.327], [9.15, 0.41, 24.336], [8.449, 8.899, 19.158], [9.789, 7.465, 18.875], [2.758, 9.164, 23.918], [1.866, 9.144, 20.17], [3.901, 3.918, 24.337], [5.715, 9.023, 18.612], [5.519, 3.94, 20.778], [9.15, 3.908, 24.335], [5.34, 3.918, 22.811], [9.155, 7.412, 24.342], [8.003, 2.159, 23.912], [4.423, 7.386, 18.85], [10.085, 7.358, 16.858], [2.977, 5.846, 18.455], [2.755, 2.166, 23.913], [0.556, 5.519, 16.362], [1.459, 3.916, 24.287], [9.477, 9.159, 22.524], [0.946, 9.788, 12.694], [4.557, 2.352, 15.691], [10.594, 7.411, 22.816], [10.59, 3.911, 22.812], [1.506, 9.154, 22.334], [8.005, 5.66, 23.914], [10.739, 0.398, 20.667], [6.784, 9.341, 20.215], [3.907, 7.418, 24.344], [1.571, 2.065, 20.145], [9.617, 4.091, 16.918], [5.356, 2.327, 18.617], [2.751, 0.48, 20.18], [6.754, 9.158, 22.33], [6.713, 7.412, 24.287], [1.801, 5.728, 20.207], [3.586, 10.17, 15.899], [6.709, 3.914, 24.285], [2.755, 5.666, 23.917], [5.493, 0.38, 20.671], [1.502, 2.16, 22.329], [7.885, 3.651, 19.877], [9.586, 4.055, 18.993], [6.753, 5.661, 22.329], [2.564, 3.203, 13.597], [1.503, 5.66, 22.331], [2.758, 3.814, 19.854], [7.25, 3.535, 15.477], [3.901, 0.417, 24.336], [9.475, 2.159, 22.521], [0.879, 5.847, 12.245], [1.464, 7.411, 24.292], [1.459, 0.416, 24.286], [7.907, 0.662, 20.042], [6.713, 5.475, 20.155], [5.824, 7.412, 20.63], [10.591, 0.41, 22.812], [10.584, 9.187, 15.864], [8.153, 1.797, 17.64], [5.418, 3.878, 15.111], [4.375, 8.6, 15.238], [5.638, 5.758, 18.587], [9.946, 0.156, 16.835], [2.248, 1.849, 15.524], [7.608, 0.91, 14.942], [0.831, 0.145, 14.511], [7.676, 0.982, 10.988], [3.011, 7.338, 20.514], [4.291, 0.355, 18.258], [0.429, 9.233, 18.732], [5.968, 6.447, 11.484], [8.531, 5.988, 19.387], [3.03, 8.89, 18.563], [3.501, 3.938, 18.024], [10.081, 5.592, 14.562], [2.062, 4.129, 16.575], [10.501, 2.18, 18.863], [8.681, 2.295, 15.95], [2.578, 2.104, 17.987], [3.572, 3.46, 12.104]]}, "run_times": ["melt and quench of 2 cells with the learned potential PET-MAD, 64 runs (167 atoms): 2,096 to 5,328 s each on 4 vCPUs (AMD EPYC, Intel Xeon).", "r²SCAN relaxation, 128 runs (167 atoms): 142 to 1,165 s each on 16 vCPUs (AMD EPYC, Intel Xeon).", "HSE06 single point, 4 runs (167 atoms): 651 to 1,505 s each on 16 vCPUs (AMD EPYC, Intel Xeon)."]}